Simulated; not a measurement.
{"formula": "IrI3", "space_group": "R-3", "property": "spin–orbit splittings at the band edges", "method": {"name": "r²SCAN with spin–orbit coupling", "program": "dft", "known_error": "In our tests on 11 semiconductors with no atom heavier than tellurium, r²SCAN's split-off energies were typically 5% under the measured ones (in Carrier and Wei, arXiv:cond-mat/0403409), while its gaps are usually too narrow, and its spin splittings have had only one test against measurement (Sakano et al., arXiv:1205.3005)."}, "notes": ["The bands, and so the gap, were made self-consistent with spin–orbit coupling, with no atom moved.", "The crystal has an inversion, which with time reversal keeps every level twofold, so no band's spins are split.", "Coordinates of k are in the reciprocal axes of the conventional cell.", "The remaining notes are on the crystal's structure and ground state.", "In our tests on compounds of Rh, Ir, Pd, Pt or Au with oxygen or a halogen, the gap in r²SCAN+rVV10 was typically 30 to 50% narrower than HSE06's, which may itself be too wide."], "structure": {"cell": {"a": 6.827, "c": 19.474}, "sites": [["Ir", "6c", 0, 0, 0.166], ["I", "18f", 0.0023, 0.353, 0.4232]], "relaxed_in": "r²SCAN+rVV10", "starting_structure": "a calculated one from the Alexandria database"}, "values": {"r²SCAN_gap_without_the_coupling_eV": 1.53, "r²SCAN_gap_with_the_coupling_eV": 1.42, "valence_top_at": "near k = (0.36, 0.06, 0.97)", "conduction_bottom_at": "near k = (0.06, 0.26, 1.44)", "valence_spin_splitting_meV": 0, "valence_spin_splitting_coefficient_α_eV_Å": 0, "conduction_spin_splitting_meV": 0, "conduction_spin_splitting_coefficient_α_eV_Å": 0}, "measured": ["Measured on IrI3 (C2/m): band gap 1.49 eV (powder, 295 K, diffuse reflectance)."], "ground_state": {"method": "r²SCAN+rVV10", "program": "dft", "energy_above_hull_meV_per_atom": 0, "magnetic_order": "none"}, "notes_on_the_results": {"notes": ["Without the coupling, the valence edge at the zone-boundary point k = (0.5, 0, 0.5) has three levels within 621 meV. With it, the second pair of levels there lies 402 meV lower than the first, and the third 754 meV lower. The closest fit to one threefold level has a split-off energy of 375 meV. That doesn't count as a value, since levels so far apart may be unrelated, and fit by chance.", "Without the coupling, the conduction edge isn't a threefold level that lies clear of the other bands, so it gets no split-off energy."]}, "run_times": {"this_property": ["r²SCAN single point, 2 runs (8 atoms): 5 s (50 k-points) and 18 s (196 k-points) on 4 vCPUs (Intel Xeon).", "r²SCAN single point with band energies, 3 runs (8 atoms, 50 k-points): from 11 s (bands at 15 k-points) to 22 s (bands at 41 k-points) on 4 vCPUs (Intel Xeon), summing to 47 s.", "r²SCAN+SOC single point with band energies (8 atoms, 50 k-points, with a search for the band edges over many further k-points): 10 s on 16 vCPUs (Intel Xeon).", "Together these used 7.3 vCPU-minutes."]}}